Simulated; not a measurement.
{"formula": "Sr2FeIrO6", "space_group": "P2_1/c", "property": "electric field gradients and quadrupole couplings", "method": {"name": "r²SCAN+U (U = 2.5 eV on Fe)", "program": "dft", "known_error": "In our tests on 74 crystals, none a known magnet or with a U, 83 quadrupole couplings lay typically 10% from the measured ones, but small ones can be far off, and in four salts with nearly degenerate d orbitals Fe's Mössbauer splittings were mostly 1.6 to 3 times too large."}, "notes": ["Spin–orbit coupling is left out, which can move the gradients at and beside Ir. In our tests it moved some heavy elements' by next to nothing, and Bi's in Bi₂Se₃ by over half.", "The gradients are those of the magnetic state, whose order, uneven filling of the orbitals or slight distortion can give a site a gradient or an asymmetry that the structure's symmetry forbids.", "The remaining notes are on the crystal's structure and ground state.", "The magnetic orders were compared without spin–orbit coupling, which is strong on Ir, and can change which is lowest.", "r²SCAN+U can choose the wrong magnetic order, or give one to a crystal that really has none."], "caution": "Some of these results are doubtful; see the notes after them.", "values": {"sites": null}, "structure": {"cell": {"a": 5.588, "b": 5.552, "c": 9.636, "beta": 125.41}, "sites": [["Sr", "4e", 0.2515, 0.0084, 0.75], ["Fe", "2a", 0, 0, 0], ["Ir", "2d", 0.5, 0, 0.5], ["O", "4e", 0.2094, 0.0017, 0.2527], ["O", "4e", 0.2621, 0.7341, 0.0223], ["O", "4e", 0.2886, 0.2392, 0.0223]], "relaxed_in": "r²SCAN+U (U = 2.5 eV on Fe)", "starting_structure": "a calculated one from the Alexandria database"}, "ground_state": {"method": "r²SCAN+U", "program": "dft", "energy_above_hull_meV_per_atom": 0, "magnetic_order": "ferromagnetic"}, "notes_on_the_results": {"notes": ["The gradients are for atoms at rest. Vzz is the tensor's principal value of largest size, in 10²¹ V/m², and η its asymmetry. C_Q is the size of eQVzz/h, for ¹⁹¹Ir, which has spin 3/2 and Q = +816 mb (Stone, IAEA, INDC(NDS)-0833, 2021). A site's number counts its element's sites in the structure's order. None is given as a value, since a gradient at Ir didn't settle.", "The gradient at Ir didn't settle, since its Vzz of about +0.63 changes by 0.42 on a coarser mesh of k-points.", "Vzz at other sites: Sr −2.45, Fe −0.22, O1 +9.24, O2 +9.25, O3 +9.24.", "At another element's site that isn't called unsure, a coarser mesh of k-points may change the gradient by up to a quarter, or by 0.04 × 10²¹ V/m² where it is small.", "The remaining notes are on the crystal's structure and ground state.", "The electrons with a U may settle in several states, and this is the lowest that a search found in this cell.", "The crystal comes out as a metal with its U, which suits insulators: a U favours moments, and an order of charges or orbitals that would open a gap can be missed."]}, "run_times": {"this_property": ["r²SCAN+U single point with electric field gradients, 2 runs (20 atoms, spin-polarised, 800 eV cutoff): 3.2 min (378 k-points) and 12 min (768 k-points) on 16 vCPUs (AMD EPYC)."]}}